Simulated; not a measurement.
{"formula": "K3Ti2Br9", "space_group": "P2_1", "property": "electronic permittivity and Born charges", "method": {"name": "HSE06 perturbation theory, with the ions held, on the structure from r²SCAN+U+rVV10 (U = 1.4 eV on Ti), in its magnetic order", "program": "dft", "known_error": "In our tests of HSE06 on 15 magnetic insulators, beside four in which it gave no value or didn't finish, the electronic permittivity was typically 6% from the measured one, and no crystal's mean error was much over 10%, except in two compounds of Eu, whose values were 20 and 51% too high."}, "notes": ["The indices and the reflectance, at normal incidence, hold well below the gap and above the vibrations, and the polarisability is by Clausius and Mossotti's relation. A single permittivity is a mean over directions, and the single index and the reflectance follow from the mean electronic permittivity. The principal indices are listed lowest first, and the birefringence is their spread.", "Tensors have x along a and y in the plane of a and b, and a Born tensor is that of the atom at its site's listed position, with a row for each direction of the field. An element's sites are numbered in the structure's order.", "The structure's stability wasn't tested in HSE06.", "The remaining notes are on the crystal's structure and ground state.", "In our tests on five chlorides and bromides, the gap in r²SCAN with a U was up to 1.5 eV too narrow.", "r²SCAN+U+rVV10 can choose the wrong magnetic order, or give one to a crystal that really has none.", "A U can give moments to a compound with one d electron that really has none, as it does the metal SrVO₃, and VO₂, whose ions really pair.", "With a U, an order of the d orbitals can distort a crystal far more than it really does."], "caution": "Some of these results are doubtful; see the notes after them.", "structure": {"cell": {"a": 7.334, "b": 18.36, "c": 7.378, "beta": 119.69}, "sites": [["K", "2a", 0.0079, 0, 0.0069], ["K", "2a", 0.3249, 0.6886, 0.7046], ["K", "2a", 0.3406, 0.3124, 0.628], ["Ti", "2a", 0.3404, 0.9092, 0.6916], ["Ti", "2a", 0.3459, 0.0923, 0.6537], ["Br", "2a", 0.0192, 0.0033, 0.5577], ["Br", "2a", 0.1185, 0.8333, 0.3768], ["Br", "2a", 0.1311, 0.1601, 0.3114], ["Br", "2a", 0.2258, 0.8419, 0.9197], ["Br", "2a", 0.2276, 0.1713, 0.8505], ["Br", "2a", 0.3222, 0.6596, 0.2524], ["Br", "2a", 0.3278, 0.338, 0.1771], ["Br", "2a", 0.4551, 0.508, 0.0047], ["Br", "2a", 0.4563, 0.9911, 0.4641]], "relaxed_in": "r²SCAN+U+rVV10 (U = 1.4 eV on Ti)", "starting_structure": "a calculated one from the Materials Cloud three-dimensional crystals database, as copied in the data set Massive Atomic Diversity"}, "values": {"electronic_permittivity": 3.31, "refractive_index": 1.82, "principal_refractive_indices": [1.798, 1.82, 1.843], "birefringence": 0.046, "reflectance_below_the_gap": 0.085, "electronic_polarisability_Å3_per_formula_unit": 44.9, "electronic_permittivity_tensor": [[3.3, 0, 0.02], [0, 3.4, 0], [0.02, 0, 3.24]], "born_charges_e": [{"site": "K1", "mean": 1.27, "tensor": [[1.37, -0.04, 0.03], [-0.01, 1.05, 0.01], [0.02, 0.04, 1.37]]}, {"site": "K2", "mean": 1.28, "tensor": [[1.19, 0.01, -0.09], [0.01, 1.41, -0.03], [0.05, -0.02, 1.22]]}, {"site": "K3", "mean": 1.27, "tensor": [[1.2, 0.04, -0.07], [0.04, 1.42, -0.02], [0.06, -0.02, 1.2]]}, {"site": "Ti1", "mean": 3.08, "tensor": [[2.98, -0.08, 0.27], [-0.09, 3.27, 0.03], [0.29, 0.02, 3.0]]}, {"site": "Ti2", "mean": 3.1, "tensor": [[3.32, 0.03, -0.05], [-0.01, 3.27, 0.1], [-0.03, 0.08, 2.71]]}, {"site": "Br1", "mean": -1.05, "tensor": [[-1.18, 0.02, -0.18], [0, -1.3, 0.03], [-0.17, -0.05, -0.67]]}, {"site": "Br2", "mean": -1.14, "tensor": [[-0.84, -0.23, -0.28], [-0.18, -1.15, -0.51], [-0.29, -0.66, -1.43]]}, {"site": "Br3", "mean": -1.12, "tensor": [[-0.89, 0.06, -0.12], [0.12, -1.06, 0.39], [-0.17, 0.43, -1.41]]}, {"site": "Br4", "mean": -1.12, "tensor": [[-1.12, -0.3, 0.33], [-0.25, -1.04, 0.32], [0.3, 0.32, -1.18]]}, {"site": "Br5", "mean": -1.14, "tensor": [[-1.2, 0.62, 0.42], [0.4, -1.2, -0.39], [0.3, -0.39, -1.02]]}, {"site": "Br6", "mean": -1.14, "tensor": [[-1.67, 0.64, -0.14], [0.48, -1.03, 0.06], [-0.14, 0.06, -0.73]]}, {"site": "Br7", "mean": -1.12, "tensor": [[-1.43, -0.54, -0.26], [-0.48, -1.09, -0.15], [-0.38, -0.31, -0.85]]}, {"site": "Br8", "mean": -1.08, "tensor": [[-0.72, -0.04, -0.12], [0.01, -1.26, 0.02], [-0.14, 0.02, -1.26]]}, {"site": "Br9", "mean": -1.08, "tensor": [[-1.02, -0.01, 0.28], [0.03, -1.28, -0.01], [0.31, -0.03, -0.95]]}]}, "ground_state": {"method": "r²SCAN+U+rVV10", "program": "dft", "energy_above_hull_meV_per_atom": 0, "magnetic_order": "antiferromagnetic"}, "notes_on_the_results": {"notes": ["The field's k-mesh was a little too coarse. So HSE06's response is corrected by half of the change that PBEsol+U shows from that mesh to a converged one, since HSE06's electronic permittivity changed by about that share in our tests. Uncorrected, the mean electronic permittivity is 3.31.", "The remaining notes are on the crystal's structure and ground state.", "The crystal's relaxation began in space group P6_3/m with 28 atoms in the primitive cell, and didn't keep that symmetry."]}, "run_times": {"this_property": ["HSE06 single point (28 atoms, 9 k-points, spin-polarised): 17 min on 16 vCPUs (AMD EPYC).", "HSE06 DFPT permittivity and Born charges with their ground state (28 atoms, 9 k-points, spin-polarised): 3.1 h on 32 vCPUs (AMD EPYC).", "PBEsol+U single point, 3 runs (28 atoms, spin-polarised): from 24 s (12 k-points) to 1.9 min (42 k-points) on 16 vCPUs, summing to 2.7 min.", "PBEsol+U search for the lowest filling of the orbitals (28 atoms, 4 k-points, spin-polarised, light settings): 2.7 min on 4 vCPUs (AMD EPYC).", "PBEsol+U single point with band energies, 2 runs (28 atoms, 42 k-points, spin-polarised): 1.8 min (bands at 51 k-points) and 1.9 min (bands at 55 k-points) on 16 vCPUs (AMD EPYC).", "PBEsol+U DFPT permittivity and Born charges with their ground state, 2 runs (28 atoms, spin-polarised): 6.7 min (9 k-points) and 16 min (20 k-points, 48-point k-mesh for the field's response in a reduced basis) on 16 vCPUs (AMD EPYC).", "Together these used 110 vCPU-hours."]}}